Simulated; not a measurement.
{"material": "Pbam PbZrO₃(001), distorted by relaxation, on Fm-3m TiN(100)", "what": "A dielectric film's permittivity, and the inverse capacitance of its ideal interface, calculated in r²SCAN+rVV10", "check_against_measurements": "The interface capacitance from this method failed its check against measurements, so it is only an ideal, abrupt interface's and shouldn't be taken for a real device's. On six measured capacitors it did worse than guessing, being about 60 m²/F too low for two of amorphous Al₂O₃, for which sapphire stood in, and from 7 too low to 9 too high for the others. The permittivities were far better than guessing, but also missed the bars that were set beforehand: the static one through a few crystals with soft modes, and the electronic one narrowly.", "cell": {"method": "Both lattices are from r²SCAN+rVV10 in VASP, and the electrode is strained to fit the film. This is the pair's smallest fit, whose faces needn't be those that would grow. The learned potential PET-MAD, with D3's dispersion, relaxed 30 placings and chose the endings and how the two lie. r²SCAN+rVV10 in our DFT code then relaxed the stack to 0.01 eV/Å, within any symmetry that it nearly had, and with the electrode's last 3 Å held where that potential left it. The DFT runs have no spin. It wasn't searched for unstable modes, and nothing tests whether the two would react.", "film": {"bulk_lattice_lengths_A": [5.88, 11.804, 8.193], "atoms": 120, "thickness_between_outer_atoms_A": 23.0, "plane_at_the_interface_before_relaxing": "4 Zr and 4 O"}, "electrode": {"bulk_lattice_lengths_A": [4.233, 4.233, 4.233], "atoms": 80, "thickness_between_outer_atoms_A": 8.6, "plane_at_the_interface_before_relaxing": "8 Ti and 8 N", "strain_in_the_plane": "−1.4% and −1.8%"}, "shortest_distance_across": "2.07 Å, from the electrode's Ti to the film's O"}, "warnings": ["Some of these results are doubtful; see the notes after them."], "definitions": "The permittivity is along the film's normal. For a film of thickness t, 1/C per area is t/(ε ε₀) plus this one interface's inverse capacitance, and a capacitor's other interface adds its own. t counts from where the film would begin if all its atoms had the density of its middle, and each Å by which that plane is moved into the film adds 11.29/ε m²/F. A negative value only means that the film acts thinner than t. The added oxide thickness is the same quantity in Å of SiO₂. The electrode's imperfect screening is included. A small part of that, the Fermi level's rise within its bands, was worked out from its levels outside the program. Here t counts from 0.96 Å above the electrode's highest atom. Our DFT code's own output counts t from the input's dielectric_boundary, midway between the two sides, and lacks that small part, so it prints another value.", "with_relaxed_ions": {"method": "r²SCAN+rVV10, on 5×2 k-points with 0.15 eV of Gaussian smearing. A charged sheet over the film draws in 3×10¹² holes per cm², and the values come from a straight line through the potential's change in the film. The ions relax in its field, at 0 K, with the film free along its normal and in shear but clamped in its plane. Constant forces cancel those that the first relaxation left. Electrons were tried first, with frozen ions, and gave no value.", "program": "Our DFT code (PAW, 500 eV)", "known_error": "The permittivity was a median of 4% from measurements at room temperature, on 39 crystals, but four of the five measured above 30 came out 18 to 110% too high. The inverse capacitance failed its check, and in trials on about 40 stacks a thicker film, a tighter relaxation or an electrode's finer k-mesh moved it by up to 0.8 m²/F, but for one that then fell into another structure.", "warnings": ["Some of these results are doubtful; see the notes after them."], "errors_from_the_lines_bend_and_any_leak_alone": {"permittivity": 30.0, "inverse_capacitance_m2_per_F": 0.5}, "static_permittivity": 89.7, "inverse_interface_capacitance_m2_per_F": 0.2, "added_oxide_thickness_A": 0.1, "notes_on_the_results": {"warnings": ["The gate stack's results may be far off because 1.1% of the carriers leaked into the film. Try fewer carriers or a smaller smearing width. If the film atoms closest to the channel are conducting, move dielectric_boundary past them.", "The gate stack's results may be inaccurate because the permittivity varies by 31.3% near the middle of the film. Use a thicker film of one material.", "So high a permittivity rests on a soft mode, and is very sensitive to the lattice and the temperature."]}}, "with_frozen_ions": {"method": "r²SCAN+rVV10, on 5×2 k-points with 0.15 eV of Gaussian smearing. A charged sheet over the film draws in 3×10¹² holes per cm², and the values come from a straight line through the potential's change in the film. The ions are frozen. Electrons were tried first, with frozen ions, and gave no value.", "program": "Our DFT code (PAW, 500 eV)", "known_error": "The permittivity was 5% too high on average, against 36 measured crystals. This inverse capacitance wasn't compared with measurements. A k-mesh twice as fine moved it by up to 0.3 m²/F on ten electrodes. VASP repeated it within 0.5 on five of the six stacks that had a value in both codes.", "warnings": ["Some of these results are doubtful; see the notes after them."], "errors_from_the_lines_bend_and_any_leak_alone": {"permittivity": 0.05, "inverse_capacitance_m2_per_F": 0.2}, "electronic_permittivity": 5.75, "inverse_interface_capacitance_m2_per_F": -0.1, "added_oxide_thickness_A": 0.0, "notes_on_the_results": {"warnings": ["The gate stack's results may be far off because 1.8% of the carriers leaked into the film. Try fewer carriers or a smaller smearing width. If the film atoms closest to the channel are conducting, move dielectric_boundary past them."]}}, "bulk_crystal": {"method": "The dielectric response of the film's bulk crystal in r²SCAN+rVV10, along the film's normal, at 0 K and in a fixed cell", "program": "our DFT code", "known_error": "Against measurements, the electronic value was 5% too high on average (41 crystals). The static one was a median of 5% off (43), but up to 60% too high where a mode is soft, and over three times too high in rutile.", "warnings": ["Some of these results are doubtful; see the notes after them."], "pressure_at_this_lattice_GPa": -0.1, "static_permittivity": 89.1, "electronic_permittivity": 5.72, "notes_on_the_results": {"warnings": ["The static dielectric tensor may be off by 0.3% because a polar mode is soft. Rerun with .accuracy('high') and without any SCF tolerance, then compare the two tensors."]}}, "structure": {"about": "As relaxed above. The first 120 atoms are the film's.", "cell_in_the_plane_A": [[5.88, 0.0], [0.0, 11.804]], "symbols": "Pb Pb Pb Pb O O O O O O O O Zr Zr Zr Zr O O O O Pb Pb Pb Pb O O O O O O O O Zr Zr Zr Zr O O O O Pb Pb Pb Pb O O O O O O O O Zr Zr Zr Zr O O O O Pb Pb Pb Pb O O O O O O O O Zr Zr Zr Zr O O O O Pb Pb Pb Pb O O O O O O O O Zr Zr Zr Zr O O O O Pb Pb Pb Pb O O O O O O O O Zr Zr Zr Zr O O O O Ti N Ti N Ti N Ti N Ti N Ti N Ti N Ti N Ti N Ti N Ti N Ti N Ti N Ti N Ti N Ti N Ti N Ti N Ti N Ti N Ti N Ti N Ti N Ti N Ti N Ti N Ti N Ti N Ti N Ti N Ti N Ti N Ti N Ti N Ti N Ti N Ti N Ti N Ti N Ti N", "positions_A": "0.84 1.59 39.60; 4.79 10.05 39.28; 3.78 4.31 39.60; 1.85 7.66 39.28; 1.24 9.86 39.31; 4.62 2.26 39.14; 4.18 7.85 39.31; 1.68 3.64 39.14; 0.31 0.32 37.72; 3.25 5.58 37.72; 0.30 6.12 37.49; 3.24 11.58 37.49; 4.51 7.28 37.36; 1.45 4.41 37.21; 4.39 1.49 37.21; 1.57 10.42 37.36; 5.49 9.18 37.23; 0.05 3.02 36.71; 2.99 2.88 36.71; 2.55 8.52 37.23; 1.27 1.57 35.20; 4.63 10.27 35.24; 4.21 4.33 35.20; 1.69 7.44 35.24; 1.18 10.50 35.30; 4.73 0.98 35.22; 4.12 7.20 35.30; 1.79 4.92 35.22; 0.12 2.90 33.53; 5.64 9.05 33.34; 2.70 8.65 33.34; 3.06 3.00 33.53; 1.44 4.45 33.18; 4.47 7.37 33.21; 1.53 10.34 33.21; 4.38 1.45 33.18; 0.07 5.97 33.02; 3.01 -0.07 33.02; 0.08 0.05 32.81; 3.02 5.85 32.81; 1.20 1.42 31.10; 4.72 10.29 31.19; 4.14 4.48 31.10; 1.78 7.41 31.19; 1.34 9.96 31.14; 4.58 1.84 31.15; 4.28 7.74 31.14; 1.64 4.06 31.15; 0.04 0.02 29.48; 2.98 5.88 29.48; 0.01 5.90 29.26; 2.95 0.00 29.26; 4.47 7.37 29.10; 1.43 4.44 29.11; 4.37 1.46 29.11; 1.53 10.33 29.10; 5.69 9.01 28.86; 0.20 2.82 28.84; 3.14 3.08 28.84; 2.75 8.70 28.86; 1.23 1.53 27.06; 4.67 10.29 27.04; 4.17 4.37 27.06; 1.73 7.42 27.04; 1.18 10.67 27.05; 4.73 1.10 27.06; 4.12 7.04 27.05; 1.79 4.80 27.06; 0.18 2.83 25.29; 5.68 9.01 25.23; 2.74 8.70 25.23; 3.12 3.07 25.29; 1.43 4.42 25.01; 4.48 7.36 25.00; 1.54 10.35 25.00; 4.37 1.48 25.01; 0.04 5.92 24.84; 2.98 -0.02 24.84; 0.01 0.00 24.61; 2.95 5.90 24.61; 1.18 1.45 22.87; 4.71 10.38 23.01; 4.12 4.45 22.87; 1.77 7.33 23.01; 1.33 9.96 22.95; 4.56 1.85 22.96; 4.27 7.74 22.95; 1.62 4.05 22.96; -0.06 -0.05 21.30; 2.88 5.95 21.30; 5.79 5.81 20.98; 2.85 0.09 20.98; 4.46 7.40 20.91; 1.42 4.41 20.91; 4.36 1.49 20.91; 1.52 10.30 20.91; 5.75 8.94 20.58; 0.29 2.71 20.71; 3.23 3.19 20.71; 2.81 8.76 20.58; 1.25 1.41 18.78; 4.67 10.35 18.77; 4.19 4.50 18.78; 1.73 7.35 18.77; 1.17 10.72 18.87; 4.72 1.16 18.87; 4.11 6.99 18.87; 1.78 4.74 18.87; 0.04 2.92 16.78; 5.84 8.90 16.84; 2.90 8.81 16.84; 2.98 2.98 16.78; 1.45 4.43 16.81; 4.44 7.36 16.81; 1.50 10.34 16.81; 4.39 1.47 16.81; 0.01 5.90 16.71; 2.95 11.80 16.71; 5.89 11.81 16.63; 2.95 5.90 16.63; 0.01 8.85 6.20; 1.48 7.38 6.00; 1.48 7.38 8.21; 0.01 8.85 8.20; 0.01 8.85 10.30; 1.48 7.38 10.33; 1.47 7.38 12.44; 0.00 8.85 12.45; 5.88 8.86 14.55; 1.47 7.38 14.52; 0.01 5.90 6.20; 1.48 4.43 6.00; 1.48 4.43 8.21; 0.01 5.90 8.20; 0.01 5.90 10.30; 1.48 4.43 10.35; 1.48 4.42 12.51; 0.01 5.90 12.44; 0.01 5.90 14.56; 1.48 4.42 14.62; 0.01 2.95 6.20; 1.48 1.47 6.00; 1.48 1.47 8.21; 0.01 2.95 8.20; 0.01 2.95 10.30; 1.48 1.47 10.33; 1.48 1.47 12.44; 0.01 2.95 12.44; 0.01 2.94 14.55; 1.48 1.48 14.51; 0.01 11.80 6.20; 1.48 10.33 6.00; 1.48 10.33 8.21; 0.01 11.80 8.20; 0.01 11.80 10.31; 1.48 10.33 10.35; 1.47 10.33 12.51; 0.01 11.80 12.44; 0.01 11.80 14.56; 1.48 10.33 14.62; 2.95 8.85 6.20; 4.42 7.38 6.00; 4.42 7.38 8.21; 2.95 8.85 8.20; 2.95 8.85 10.30; 4.42 7.38 10.35; 4.41 7.38 12.51; 2.95 8.85 12.45; 2.94 8.84 14.55; 4.42 7.38 14.62; 2.95 5.90 6.20; 4.42 4.43 6.00; 4.42 4.43 8.21; 2.95 5.90 8.20; 2.95 5.90 10.31; 4.42 4.43 10.33; 4.42 4.43 12.44; 2.95 5.90 12.44; 2.95 5.90 14.56; 4.42 4.42 14.51; 2.95 2.95 6.20; 4.42 1.47 6.00; 4.42 1.47 8.21; 2.95 2.95 8.20; 2.95 2.95 10.30; 4.42 1.47 10.35; 4.42 1.48 12.51; 2.95 2.95 12.44; 2.95 2.96 14.55; 4.42 1.48 14.62; 2.95 11.80 6.20; 4.42 10.33 6.00; 4.42 10.33 8.21; 2.95 11.80 8.20; 2.95 11.80 10.30; 4.42 10.33 10.33; 4.41 10.33 12.44; 2.95 11.80 12.44; 2.95 11.80 14.56; 4.41 10.32 14.52"}, "notes_on_the_results": {"warnings": ["In the film's middle, bonds have changed by 0.04 Å rms and the spacing by +0.0%. So it is no longer quite the named crystal."]}, "run_times": ["structure search with the learned potential PET-MAD and D3 (200 atoms): 601 s on 16 vCPUs (AMD EPYC).", "r²SCAN+rVV10 relaxation of the stack in our DFT code (200 atoms): 2,628 s on 16 vCPUs (Intel Xeon).", "r²SCAN+rVV10 gating of the stack with frozen ions in our DFT code, 2 runs (200 atoms): 526 to 546 s each on 32 vCPUs (AMD EPYC).", "r²SCAN+rVV10 gating of the stack with relaxed ions in our DFT code (200 atoms): 3,536 s on 60 vCPUs (Intel Xeon).", "r²SCAN+rVV10 dielectric response of the bulk crystal in our DFT code (40 atoms): 310 s on 32 vCPUs (AMD EPYC)."]}